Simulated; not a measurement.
{"formula": "LuIr3B2", "space_group": "P6/mmm", "property": "surface energy and work function", "of": {"face": "(1 1 -2 1)", "terminations": ["Ir, with LuIr2B2 at 1.02 Å beneath it as cut", "LuIr2B2, with Ir at 1.02 Å beneath it as cut"]}, "method": {"name": "r²SCAN on a slab", "program": "dft", "known_error": "In our r²SCAN tests, work functions were 0.2 eV too low on average and up to 0.7 (37 faces of 16 crystals), and five elements' mean surface energies within 21% of measurement; compounds' are untested."}, "notes": ["The surface stress is rough: in our test on one face of a metal, it went from 0.8 to 1.9 N/m with the mesh and the thickness.", "The slab's two sides differ, so its energy and stress are their means, and any pair of numbers is in the order of the terminations.", "The slab is bare and stoichiometric. A learned potential (PET-OMat) chose its cut and starting positions, from which r²SCAN relaxed it, with its middle held. A reconstruction may have been missed, and no other thickness was tried.", "The values leave out spin–orbit coupling."], "structure": {"cell": {"a": 5.418, "c": 3.107}, "sites": [["Lu", "1a", 0, 0, 0], ["Ir", "3g", 0.5, 0, 0.5], ["B", "2c", "1/3", "2/3", 0]], "relaxed_in": "r²SCAN", "starting_structure": "a calculated one from the Materials Project", "slab": {"atoms": 36, "thickness_A": 12.3, "surface_cell": {"a": 6.25, "b": 6.25, "gamma": 97.4}}}, "values": {"mean_surface_energy_J_per_m2": 2.03, "work_function_eV": [4.82, 4.74], "mean_tensile_surface_stress_averaged_over_directions_N_per_m": 3.5, "outer_atoms_move_out_from_slab_middle_A": [{"Ir": -0.41}, {"Ir": -0.24, "B": 0.1, "Lu": -0.11}]}, "ground_state": {"method": "r²SCAN", "program": "dft", "energy_above_hull_meV_per_atom": 14, "magnetic_order": "none"}, "notes_on_the_results": {"notes": ["The cut breaks 20.7 Lu–Ir (3.12 Å), 18.1 Ir–Ir (2.71 to 3.11 Å), 15.5 Ir–B (2.20 Å), 10.3 Lu–B (3.13 Å) and 2.6 Lu–Lu (3.11 Å) bonds per nm², for the two new faces together.", "Another cut of this face gives 1.97 J/m²."]}, "run_times": {"this_property": ["The learned potential PET-OMat, first guess at the structure, which DFT may not use (6 atoms): 12 s on 4 vCPUs (AMD EPYC).", "The learned potential PET-OMat, screening and relaxations of candidate slabs, 3 runs (at most 112 atoms): from 38 s (1 face) to 4.6 min (11 faces) on 16 vCPUs, summing to 6.3 min.", "r²SCAN relaxation in a fixed cell, 6 runs (cell with vacuum): from 25 s (18 atoms, 84 k-points, 5 steps) to 2.6 min (72 atoms, 20 k-points, 7 steps) on 16 vCPUs (AMD EPYC), summing to 8.8 min.", "r²SCAN single point, 8 runs: from 20 s (12 atoms, 1,260 k-points) to 1.9 min (60 atoms, 60 k-points, cell with vacuum) on 16 vCPUs (AMD EPYC), summing to 8.2 min.", "r²SCAN single point, 3 runs (6 atoms): from 11 s (2,100 k-points) to 47 s (2,520 k-points) on 4 vCPUs (AMD EPYC), summing to 1.8 min.", "Together these used 6.3 vCPU-hours.", "These runs were for 6 cuts of its faces together."]}}